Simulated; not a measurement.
{"formula": "Ba3EuBr4F4", "space_group": "P4mm", "property": "magnetocrystalline anisotropy and orbital moments", "method": {"name": "r²SCAN with spin–orbit coupling, in the projected form, by second variation, and then self-consistently", "program": "dft", "known_error": "On insulators of Gd and Eu in our tests, the results that passed our checks missed the measured anisotropy by up to 0.4 meV for each such atom. r²SCAN has no unique form for spins that can tilt. On 60 random magnets with small cells, in the DFT code but with older PAW data and coarser k-meshes, the spin–orbit part in its multicollinear form, which we trust less, differed from the projected form's by a median of 21%, and had the other sign for 6."}, "notes": ["These values belong to the calculated collinear order, which may well not be the real one, and another order would have others.", "A half-filled f shell has next to no orbital moment, so its own anisotropy is small. In our tests on gadolinium and on compounds of it and of europium, the results that passed our checks missed the measured anisotropy by up to 0.4 meV for each such atom in insulators, in r²SCAN, and by up to 1.8 in metals, in PBEsol. Semilocal functionals put europium's filled f levels too high, so where they come near the Fermi level the miss can be larger. In our tests on its compounds they mostly came so near that no result passed them.", "The anisotropy is for 0 K, and includes the dipolar energy. We haven't tested the orbital moments against measurements.", "The remaining notes are on the crystal's structure and ground state.", "r²SCAN can make the volume of a compound of divalent Eu 5% too small.", "r²SCAN puts europium's filled 4f states too high, so the real gap may be much wider than r²SCAN's.", "r²SCAN+rVV10 can choose the wrong magnetic order, or give one to a crystal that really has none."], "caution": "Some of these results are doubtful; see the notes after them.", "structure": {"cell": {"a": 4.42, "c": 14.713}, "sites": [["Ba", "1a", 0, 0, 0], ["Ba", "1a", 0, 0, 0.4862], ["Ba", "1b", 0.5, 0.5, 0.6841], ["Eu", "1b", 0.5, 0.5, 0.1842], ["Br", "1a", 0, 0, 0.2584], ["Br", "1a", 0, 0, 0.7667], ["Br", "1b", 0.5, 0.5, 0.4034], ["Br", "1b", 0.5, 0.5, 0.9187], ["F", "2c", 0.5, 0, 0.0978], ["F", "2c", 0.5, 0, 0.5855]], "relaxed_in": "r²SCAN+rVV10", "starting_structure": "a calculated one, made by putting other elements into a structure from the Materials Project or the Crystallography Open Database and relaxing it with the learned potential PET-OMat"}, "values": {"anisotropy_constant_MJ_per_m3": -0.041, "anisotropy_energy_meV_per_magnetic_atom": -0.074, "easy_plane_at_right_angles_to": "c", "direction_is_clear_of_the_known_error": false, "spin_magnetisation_T": 0.28, "orbital_moments_μB": {"spins along c": {"Eu": -0.003}, "spins along a": {"Eu": 0.0}}}, "ground_state": {"method": "r²SCAN+rVV10", "program": "dft", "energy_above_hull_meV_per_atom": 12, "magnetic_order": "ferromagnetic", "kind_of_order_is_decided_in_this_method": false}, "notes_on_the_results": {"notes": ["Spin–orbit coupling is added to the collinear state by second variation, and then self-consistently. In r²SCAN the spin moments within atomic spheres are Eu 6.80 μB. Without spin–orbit coupling, and on a rough k-mesh, the gap is about 1.2 eV. With the coupling, the narrowest in the self-consistent runs is 0.94 eV.", "The spins come out lying in the plane at right angles to c. Along c they cost 0.074 meV per magnetic atom more, so K = −0.041 MJ/m³. K is less than semilocal functionals can miss by for half-filled f shells, so which direction is easier isn't settled.", "In meV per magnetic atom, the energy along a less that along c is made of +0.065 from spin–orbit coupling in second variation, +0.011 from making it self-consistent and −0.150 from the dipolar fields between the atoms (without a sample's shape). Half the change in each element's spin–orbit energy is Ba +0.001, Eu +0.056, Br +0.000, F +0.002. That splits what two elements cause together equally between them, and would add up to the first part if second order were exact.", "Orbital moments are means over a site's atoms, projected on orthogonalised (Löwdin) atomic orbitals, in second variation, and positive where parallel to the atom's spin.", "The anisotropy field 2|K|/M would be 0.366 T, but no field, magnetic hardness or energy product is given as a value, since K's sign isn't settled.", "The dipolar part is summed over the spin density of the run without spin–orbit coupling. It leaves out each atom's field on itself, taking an atom to be all the points that lie nearest to it. With touching spheres as the atoms, it would be −0.149 meV per magnetic atom, in place of −0.150.", "In its projected form, r²SCAN sees the spin density only along the direction that is being tested, so a tilt of the spins away from that direction has no exchange field.", "The finest k-mesh has 288 points, with a smearing of 0.05 eV. The directions are compared by their free energies at that smearing. The PAW data and the cutoff, of 627 eV, are the defaults of the DFT code.", "The remaining notes are on the crystal's structure and ground state.", "The magnetic order is undecided, since the lowest states are too close to rank with confidence."]}, "run_times": {"this_property": ["r²SCAN single point (12 atoms, 36 k-points, spin-polarised): 13 s on 8 vCPUs (Intel Xeon).", "NumPy and SciPy, dipolar sum over the spin density: 7 s on 8 vCPUs (Intel Xeon).", "r²SCAN single point with force-theorem magnetic anisotropy, continued from the converged state, 2 runs (12 atoms, 36 k-points, spin-polarised): 32 s and 83 s (288-point k-mesh for the non-self-consistent bands) on 8 vCPUs (Intel Xeon).", "r²SCAN+SOC single point, 2 runs (12 atoms, 288 k-points, non-collinear): 1.7 to 4.6 min each on 8 vCPUs (Intel Xeon).", "Together these used 69 vCPU-minutes."]}}